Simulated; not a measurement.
{"formula": "AgAlSiSe4", "space_group": "I-4", "property": "dielectric response", "method": {"name": "r²SCAN perturbation theory for the field, and r²SCAN+rVV10 finite displacements for the vibrations, at 0 K", "program": "our DFT code", "known_error": "In our tests against measurements, in r²SCAN, electronic permittivities over 5, in transition metals' compounds, were typically 16% too high (12 crystals), and static ones under 20 in those compounds were 13% off (10, mostly measured at room temperature)."}, "notes": ["The indices and the reflectance, at normal incidence, hold well below the gap and above the vibrations, and the polarisability is by Clausius and Mossotti's relation. A single permittivity is a mean over directions, and the single index and the reflectance follow from the mean electronic permittivity. The principal indices are listed lowest first, and the birefringence is their spread.", "Tensors have x along a and y in the plane of a and b, and a Born tensor is that of the atom at its site's listed position, with a row for each direction of the field.", "The listed frequencies are harmonic, at Γ and transverse, with each degenerate set given once. Stability away from Γ wasn't calculated.", "The static permittivity is for a cell that keeps its shape, so it leaves out any part from a piezoelectric strain.", "The remaining notes are on the crystal's structure and ground state.", "r²SCAN+rVV10 puts Cu's and Ag's filled d levels too high, so such a compound's gap is typically 0.6 to 1.1 eV too narrow, and can close."], "values": {"static_permittivity": 8.56, "electronic_permittivity": 6.35, "ionic_permittivity": 2.21, "refractive_index": 2.52, "principal_refractive_indices": [2.49, 2.536, 2.536], "birefringence": 0.046, "reflectance_below_the_gap": 0.187, "electronic_polarisability_Å3_per_formula_unit": 25.9, "static_permittivity_tensor": [[8.47, 0, 0], [0, 8.47, 0], [0, 0, 8.75]], "electronic_permittivity_tensor": [[6.43, 0, 0], [0, 6.43, 0], [0, 0, 6.2]], "born_charges_e": [{"site": "Ag", "mean": 1.04, "tensor": [[1.19, -0.03, 0], [0.03, 1.19, 0], [0, 0, 0.73]]}, {"site": "Al", "mean": 2.61, "tensor": [[2.51, -0.51, 0], [0.51, 2.51, 0], [0, 0, 2.79]]}, {"site": "Si", "mean": 2.73, "tensor": [[2.7, 0.67, 0], [-0.67, 2.7, 0], [0, 0, 2.79]]}, {"site": "Se", "mean": -1.59, "tensor": [[-1.91, -0.28, -0.7], [-0.22, -1.29, 0], [-0.64, 0.22, -1.58]]}], "infrared_active_frequencies_cm-1": [51, 71, 135, 136, 153, 182, 298, 355, 407, 421], "permittivity_that_each_adds": [0.23, 0.0, 0.03, 0.15, 0.21, 0.08, 0.49, 0.57, 0.33, 0.12], "other_optical_frequencies_cm-1": [136, 181, 226], "highest_polar_longitudinal_frequency_cm-1": 436}, "structure": {"cell": {"a": 5.766, "c": 10.184}, "sites": [["Ag", "2a", 0, 0, 0], ["Al", "2c", 0, 0.5, 0.25], ["Si", "2b", 0, 0, 0.5], ["Se", "8g", 0.2166, 0.2304, 0.6354]], "relaxed_in": "r²SCAN+rVV10", "starting_structure": "a guess, made by putting other elements into a structure that a learned potential had relaxed, and scaling its cell"}, "ground_state": {"method": "r²SCAN+rVV10", "program": "our DFT code", "energy_above_hull_meV_per_atom": 0, "magnetic_order": "none"}, "repeats": [{"of": "the dielectric response", "report": ["VASP calculated the response to a field from finite fields, and the vibrations at Γ from displacements in r²SCAN+rVV10, for the crystal as our DFT code relaxed it.", "Electronic permittivity ε∞, with the ions held: 6.46 in the plane of a and b and 6.25 along c, with a mean of 6.39. Well below the gap and above the vibrations, the mean gives a refractive index of 2.528, and the birefringence is 0.041, with the lower index for a field along c.", "Born charges in e, as means over directions: Ag +1.03 (principal values +0.72, +1.18 and +1.18), Al +2.59, Si +2.73, Se −1.59 (principal values −2.43, −1.42 and −0.90).", "Static permittivity, with the ions free and the cell held: 8.49 in the plane of a and b and 8.77 along c, with a mean of 8.58. Of the 2.19 that the ions add to the mean, 0.57 comes from the vibration at 355 cm⁻¹ (kinetic energy 69% Al, 21% Se and 10% Si), 0.49 from that at 298 cm⁻¹ (74% Al and 25% Se) and 0.32 from that at 407 cm⁻¹ (72% Si, 15% Se and 13% Al). The lowest vibration that adds 0.1 or more is at 51 cm⁻¹ (51% Se and 44% Ag), and adds 0.23. The polar vibrations' mean frequency, weighted by what each adds and taken over inverse squares, is 134 cm⁻¹.", "Optical vibrations at Γ, without the longitudinal shift, in cm⁻¹: 51* (×2), 71*, 135* (×2), 136, 137*, 153* (×2), 181, 182*, 226, 298*, 355* (×2), 407* (×2), 422*. Those marked * are infrared-active. The lowest one's kinetic energy is 51% Se and 44% Ag, and the highest one's 82% Si and 14% Se. With the field that a long polar wave brings, the highest frequency in any direction is 436 cm⁻¹.", "VASP's response to a field is on a fixed k-mesh, and unlike our DFT code's has no test of its own error. We set its finite fields up to 2.5 times as strong as those from which VASP warns of tunnelling."]}], "notes_on_the_results": {"notes": ["Of the 2.21 that the ions add to the mean permittivity, 0.57 comes from the vibration at 355 cm⁻¹ (kinetic energy 69% Al, 21% Se and 11% Si), 0.49 from that at 298 cm⁻¹ (73% Al and 26% Se) and 0.33 from that at 407 cm⁻¹ (72% Si, 15% Se and 13% Al). The lowest vibration that adds 0.1 or more is at 51 cm⁻¹ (51% Se and 44% Ag), and adds 0.23. The polar vibrations' mean frequency, weighted by what each adds and taken over inverse squares, is 135 cm⁻¹.", "The lowest optical vibration's kinetic energy is 51% Se and 44% Ag, and the highest one's 82% Si and 14% Se."]}, "run_times": {"this_property": ["Our DFT code, r²SCAN+rVV10 finite-difference Γ-point phonons with their ground state (7 atoms, 5×5×5 k-mesh): 48 s on 16 vCPUs (AMD EPYC).", "Our DFT code, r²SCAN DFPT permittivity and Born charges with their ground state (7 atoms, 5×5×5 k-mesh, further k-points of its own for the field's response): 17 s on 16 vCPUs (AMD EPYC).", "Together these used 17 vCPU-minutes."]}}